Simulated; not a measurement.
{"formula": "SrAuF6", "space_group": "P-1", "property": "Bader charges", "method": {"name": "r²SCAN, with Bader's analysis of the density", "program": "our DFT code", "known_error": "In our tests on over 100 crystals, our DFT code's and VASP's mean charges of an element differed by 0.01 e in the median, and by about 0.3 e at most, in perchlorates, where our DFT code's match a calculation with all the electrons."}, "notes": ["Sites are numbered by element in the order of the structure's list, and are given only where an element's atoms differ by 0.05 e or more.", "A Bader charge is not an oxidation state: in a salt it's usually smaller, and in an alloy it also counts how the atoms share the space.", "Our own script averages the atoms' charges, and gives any maximum of the density on a bond between two like atoms of a non-metal or metalloid to those atoms.", "The values leave out spin–orbit coupling.", "The remaining notes are on the crystal's structure and ground state.", "r²SCAN can choose the wrong magnetic order, or give one to a crystal that really has none."], "caution": "The crystal's structure or ground state is in some doubt; see the notes after the results.", "values": {"mean_charges_e": {"Sr": 1.78, "Au": 1.88, "F": -0.61}, "charges_of_unlike_sites_e": {"F1": -0.59, "F2": -0.58, "F3": -0.66}, "mean_basin_volumes_Å3": {"Sr": 16.6, "Au": 13.1, "F": 12.7}}, "structure": {"cell": {"a": 4.472, "b": 4.907, "c": 6.113, "alpha": 99.79, "beta": 126.64, "gamma": 83.08}, "sites": [["Sr", "1a", 0, 0, 0], ["Au", "1g", 0, 0.5, 0.5], ["F", "2i", 0.1182, 0.5643, 0.2559], ["F", "2i", 0.2822, 0.1548, 0.5415], ["F", "2i", 0.4178, 0.7561, 0.8646]], "relaxed_in": "r²SCAN", "starting_structure": "a calculated one from the Open Quantum Materials Database"}, "ground_state": {"method": "r²SCAN", "program": "our DFT code", "energy_above_hull_meV_per_atom": 26, "magnetic_order": "antiferromagnetic"}, "notes_on_the_results": {"notes": ["The remaining notes are on the crystal's structure and ground state.", "The crystal's relaxation moved far from the starting structure.", "Without a U, the gap in r²SCAN of a compound with moments on an open d shell can be several times too narrow."]}, "run_times": {"this_property": ["Our DFT code, r²SCAN single point with Bader charges (16 atoms, 192 k-points, spin-polarised): 28 s on 16 vCPUs (AMD EPYC)."]}}